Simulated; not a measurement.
{"subject": "Segregation of Ru in place of Al to the coincidence interface of Al3Sc(111) with Ti(0001)", "series": ["Guests in place of Al at the coincidence interface of Al3Sc(111) with Ti(0001), in which the guest changes", "Ru in place of Al at the interfaces of Al3Sc (L12), in which the other material or the faces that meet changes"], "method": "Plane-wave PAW r²SCAN in our DFT code, at a cutoff of 450 eV, with no spin–orbit coupling, zero-point energy or entropy. The periodic cell has 120 sites and one guest for every 0.87 nm² of the interface, 10.0 Å from its images. Its size is fixed, and its second interface, whose atoms are held, is 14.2 Å away across the Al3Sc. The learned potential PET-MAD proposed forms at the interface from 24 starts. r²SCAN relaxed 2 of those forms, mostly the likeliest to be lowest. The perfect crystal, in a cell of 108 sites, was searched likewise. Throughout, the perfect crystal included, the guest replaces one Al atom. It may prefer another sort of site, which isn't compared here. A guest beside a vacancy wasn't tried, and a large one may lie lower there. Nor was it tried on the sites of the Ti or inside that, where it may lie lower. Relaxations ran to 0.015 eV/Å, looser than the program's default, on 4 k-points with a Gaussian smearing of 0.25 eV. Each energy is a single point on 27 k-points, at a smearing of 0.15 eV, with a search for lower electronic states, extrapolated to no smearing. In those the program solves a few k-points and interpolates to the rest, which isn't its default, and the search's trials take a coarser mesh. The other cells' meshes are about as dense. The other methods are such single points on r²SCAN's lowest structures, scaled to their own volume of Al3Sc: PBEsol (360 eV, lengths × 0.9961) and RPBE (360 eV, lengths × 1.0128). Neighbours are an element's atoms up to 1.25 times as far as its nearest. A Bader charge is left out where the program warned that the basins are ill-defined. A segregation energy is a form's energy less that of the guest's lowest form in the perfect crystal, so a negative one means that the interface binds it. Whether the guest would dissolve or precipitate isn't tested.", "known_errors": "In our tests on 6 cases at interfaces, twice the area moved the lowest segregation energy by 0.04 eV on average (8% of the mean size, and at most 0.11 eV), and the change in the work of separation by 0.07 eV on average (8% of the mean size, and at most 0.18 eV). Harder searches on other potentials found a form over 0.05 eV lower, in the bulk or at the interface, in none of 20 random cases, and on the faces in 4 of 20. None of those tests had a compound wire or SiO2. ", "lab_check": "Too few measurements could be compared to pass or fail our segregation energies at interfaces. Against the only one, a loosely measured enthalpy at Al's interface with Al₂O₃, r²SCAN bound the guest too weakly, by 57% of the measured size.", "clean_interface": {"method": "r²SCAN", "surface_cells_of_wire_and_partner": [1, 4], "angle_between_their_shortest_lattice_vectors_deg": 0.0, "wire_strain_percent": 0, "partner_principal_strains_percent": [-1.6, -1.6], "wire_thickness_A": 14.2, "partner_thickness_A": 9.5, "wire_atoms_in_a_full_layer": 12, "wire_atoms_added_at_the_interface": 0, "wires_outer_layers": [{"atoms": 12, "spacing_from_the_partners_first_layer_A": 2.37}], "pairs_across_the_interface": {"Al-Ti": {"shortest_A": 2.79, "within_3.37_A": {"pairs_per_nm2": 31.1, "mean_A": 2.86}}, "Sc-Ti": {"shortest_A": 3.02, "within_3.96_A": {"pairs_per_nm2": 10.4, "mean_A": 3.02}}}, "work_of_separation_J_m2": 3.39, "work_of_parting_one_layer_within_the_wire_J_m2": 2.6, "found_by": "learned potentials' searches over translations and the number of the wire's formula units, with the lowest forms relaxed in r²SCAN. The orientation and termination were chosen, and the interface was kept sharp."}, "in_the_perfect_crystal": [{"form": "in place of Al", "r²SCAN": {"site_without_the_guest": {"neighbours": "4 Sc at a mean 2.89 Å and 8 Al at a mean 2.89 Å", "Voronoi_volume_A3": 17.1}, "guest_to_neighbours_A": {"Al": [2.76, 2.76, 2.76, 2.76, 2.76, 2.76, 2.76, 2.76], "Sc": [2.93, 2.93, 2.93, 2.93]}, "guest_Voronoi_volume_A3": 15.7, "largest_move_of_the_host_A": 0.13, "guest_Bader_charge_e": -2.48}}], "at_the_interface": [{"form": "in place of Al, 3.6 Å from the plane", "such_places_per_nm2": 10.37, "r²SCAN": {"site_without_the_guest": {"neighbours": "4 Sc at a mean 2.88 Å and 8 Al at a mean 2.90 Å", "Voronoi_volume_A3": 17.1}, "guest_to_neighbours_A": {"Al": [2.76, 2.76, 2.79, 2.79, 2.8, 2.8, 2.8, 2.81], "Sc": [2.78, 2.92, 2.92, 2.96]}, "guest_Voronoi_volume_A3": 15.9, "largest_move_of_the_host_A": 0.14, "segregation_energy_eV": 0.2}}, {"form": "in place of Al, 1.2 Å from the plane", "such_places_per_nm2": 10.37, "r²SCAN": {"site_without_the_guest": {"neighbours": "3 Ti at a mean 2.86 Å, 6 Al at a mean 2.89 Å and 3 Sc at a mean 2.92 Å", "Voronoi_volume_A3": 17.1}, "guest_off_that_site_A": 0.31, "guest_to_neighbours_A": {"Ti": [2.63, 2.64, 2.65], "Al": [2.74, 2.74, 2.88, 2.89, 3.09, 3.09], "Sc": [2.94, 2.94, 3.22]}, "guest_Voronoi_volume_A3": 16.4, "largest_move_of_the_host_A": 0.11, "segregation_energy_eV": 0.35}}], "lowest_form": {"segregation_energy_eV": {"r²SCAN": 0.2, "PBEsol": 0.22, "RPBE": 0.24}, "agreement": "The methods agree on the sign. In r²SCAN, PBEsol and RPBE the guest prefers the bulk. They span 0.04 eV, or 17% of the largest.", "second_code": "On the same structures and the relaxations' k-points, VASP's r²SCAN differs from our DFT code's by -0.004 eV, or 2.0% of the value."}, "cohesion": {"method": "The cell is parted between its two materials by 13 Å of vacuum, with a dipole correction, and relaxed. The change in the work of separation is the guest's energy on the faces less that in its lowest form at the interface (Rice and Wang's measure), so a positive one strengthens it and a negative one embrittles it. This is ideal brittle parting, with no plasticity, and it matters only as far as the guest gathers there. r²SCAN relaxed 2 of the potential's forms on the faces. The two materials stay joined at the cell's second interface.", "lab_check": "This sort missed its lab check, of the sign of a guest's effect on adhesion. With the guest in the lowest form that counted on either face, r²SCAN (in some cases r²SCAN+rVV10) had the right sign in 12 of 13 cases where it lowers a measured adhesion, and in 6 of 11 where it raises one (3 of 11 before we found values on oxides' faces unsound, and stopped counting them). With the guest kept on the wire's face those were 9 of 13 and 9 of 11. Most of the measurements are loose, and a bare face can be far more reactive than a real one.", "doubts": ["Some of these results are doubtful; see the notes after them."], "with_the_guest_on_the_face_of_the_wire": {"form": "in place of Al, 2.5 Å beneath the outermost plane of the face of Al3Sc", "r²SCAN": {"site_without_the_guest": {"neighbours": "8 Al at a mean 2.92 Å and 4 Sc at a mean 2.88 Å", "Voronoi_volume_A3": 17.3}, "guest_to_neighbours_A": {"Al": [2.78, 2.78, 2.78, 2.78, 2.79, 2.79, 2.85, 2.85], "Sc": [2.8, 2.91, 2.91, 2.95]}, "guest_Voronoi_volume_A3": 16.0, "largest_move_of_the_host_A": 0.16, "guest_Bader_charge_e": -2.28, "change_in_work_function_eV": -0.07, "segregation_energy_eV": 0.39}, "change_in_work_of_separation_eV_per_guest": {"r²SCAN": 0.2, "PBEsol": 0.17, "RPBE": 0.22}, "at_this_coverage": {"r²SCAN": {"J_m2": 0.04, "percent_of_the_clean_work": 1.1}}, "agreement": "The methods agree on the sign. In r²SCAN, PBEsol and RPBE it raises the work of this parting, which may not be the easiest. They span 0.05 eV, or 23% of the largest."}, "with_the_guest_on_the_face_of_the_other_material": "No form there counted, so there's no value, though that parting may be the easier one.", "notes_on_the_results": {"doubts": ["In r²SCAN, PBEsol and RPBE, on the faces, the cell without the guest is magnetic, and the guest can change its moments.", "The clean Al3Sc parts more easily within itself, so this isn't where the joint would break, and its own atoms may also gain by staying on the other face."]}}, "structure": {"about": "The lowest form at the interface, relaxed in r²SCAN, in Å, from the guest outwards. The interface is normal to z.", "cell": [[8.669, 5.005, 0.0], [-8.669, 5.005, 0.0], [-2.89, 1.668, 23.633]], "atoms": "Ru 0.00 0.00 0.00; Al 2.76 -0.02 -0.02; Al 1.39 -2.38 -0.02; Sc -1.41 0.81 2.25; Al -2.79 0.00 -0.05; Al -1.39 2.42 -0.05; Al 0.00 1.59 -2.30; Al -1.38 -0.79 -2.30; Al 1.43 0.76 2.29; Al 0.05 -1.62 2.29; Sc 1.47 2.52 -0.04; Sc -1.45 -2.54 -0.04; Sc 1.47 -0.85 -2.42; Al 2.88 -1.67 2.35; Al -0.03 3.37 2.37; Al -2.89 1.67 -2.42; Al -2.94 -1.66 2.37; Al 2.90 1.67 -2.42; Al 0.01 -3.35 -2.42; Ti 0.02 -0.02 4.77; Al -2.83 3.34 2.34; Sc 4.35 0.81 2.24; Al -4.31 0.78 2.34; Al -0.01 4.98 -0.03; Al -4.32 -2.49 -0.03; Sc 4.34 -2.50 -0.06; Al 1.45 4.14 -2.42; Al -2.86 -3.33 -2.42; Sc -4.32 -0.83 -2.40; Al 4.34 -0.84 -2.42; Al 2.90 -3.34 -2.41; Al 1.45 0.83 -4.76; Al 0.00 -1.68 -4.76; Sc -1.43 0.82 -4.78; Ti 1.45 2.48 4.53; Ti -1.43 -2.50 4.53; Ti 2.88 -0.01 4.72; Ti 1.45 -2.49 4.72; Ti -1.43 2.51 4.75; Ti -2.89 -0.02 4.75; Al -5.73 -0.01 -0.04; Al 5.81 -0.04 -0.04; Al 0.01 3.32 -4.77; Al -2.87 -1.67 -4.77; Al 2.91 -1.68 -4.77; Al -5.72 -1.66 2.37; Al -4.32 0.83 -4.78; Al 2.90 3.33 -4.78; Sc 4.35 0.83 -4.80; Sc 1.45 -4.19 -4.80; Ti -4.32 2.49 4.55; Ti 0.01 5.00 4.76; Ti 4.34 2.50 4.76; Al -0.01 0.00 -7.17; Ti 0.03 1.69 6.97; Ti -1.45 -0.87 6.97; Ti 1.46 -0.85 7.07; Ti -5.75 -0.02 4.74; Ti 5.80 -0.02 4.74; Sc -7.20 0.83 2.24; Sc 7.23 -0.85 -2.40; Al 7.25 0.78 2.37; Al 5.79 -1.68 -4.77; Sc 1.45 2.49 -7.13; Sc -1.44 -2.51 -7.13; Ti 2.87 1.67 6.97; Ti -0.01 -3.32 6.97; Al -1.44 2.47 -7.17; Al -2.87 0.00 -7.17; Ti -2.90 1.68 6.96; Al 2.92 0.00 -7.17; Al 1.45 -2.54 -7.17; Ti 1.47 4.13 6.97; Ti -2.84 -3.33 6.97; Ti 4.34 -0.86 6.96; Ti -4.33 -0.83 7.08; Ti -1.44 4.16 7.08; Al 7.23 0.82 -4.78; Sc 4.34 -2.51 -7.14; Al 4.34 2.48 -7.17; Al 0.02 -5.01 -7.16; Ti -5.75 1.67 6.96; Al 5.77 0.00 -7.17; Al -5.79 0.00 -7.17; Ti 0.04 -0.03 9.45; Sc 1.45 -0.84 -9.46; Al -0.04 1.63 -9.57; Al -1.44 -0.79 -9.57; Ti 1.45 2.49 9.34; Ti -1.44 -2.51 9.34; Ti 2.87 -0.03 9.45; Ti 1.45 -2.48 9.45; Ti -1.44 2.52 9.45; Ti -2.91 -0.02 9.45; Al -2.84 1.63 -9.57; Al 2.94 1.63 -9.57; Al 0.05 -3.37 -9.57; Sc -4.33 -0.84 -9.46; Al 4.34 -0.79 -9.57; Al 2.85 -3.37 -9.57; Ti -4.33 2.49 9.33; Ti -0.02 4.98 9.45; Ti -4.33 -2.48 9.45; Ti -5.75 -0.02 9.45; Ti 5.81 -0.02 9.45; Al 5.74 1.63 -9.57; Ti 0.02 1.67 11.67; Ti -1.44 -0.86 11.67; Sc 7.23 -0.84 -9.46; Al -7.22 -0.79 -9.57; Ti 1.45 2.49 -11.76; Ti -1.44 -2.51 -11.76; Ti 2.89 1.67 11.67; Ti 0.00 -3.34 11.67; Ti -2.89 1.67 11.67; Ti 1.45 4.15 11.67; Ti -2.87 -3.34 11.67; Ti 4.34 -2.51 -11.76; Ti -4.33 4.15 11.67; Ti -5.76 1.67 11.67"}, "run_times": ["relaxations with the learned potential PET-MAD, which propose the guest's sites, 3 runs (108 to 120 atoms): 66 to 162 s each on 16 vCPUs (AMD EPYC, Intel Xeon).", "r²SCAN relaxation in our DFT code, 6 runs (108 to 120 atoms): 72 to 264 s each on 8 vCPUs (AMD EPYC, Intel Xeon).", "r²SCAN single point, with a search for lower electronic states, in our DFT code, 2 runs (108 atoms): 221 to 447 s each on 8 vCPUs (AMD EPYC).", "PBEsol stresses of the perfect crystal, for its lattice, in our DFT code (4 atoms): 5 s on 16 vCPUs (AMD EPYC).", "PBEsol single point, with a search for lower electronic states, in our DFT code, 4 runs (108 to 120 atoms): 75 to 686 s each on 8 vCPUs (AMD EPYC, Intel Xeon).", "RPBE stresses of the perfect crystal, for its lattice, in our DFT code (4 atoms): 5 s on 16 vCPUs (AMD EPYC).", "RPBE single point, with a search for lower electronic states, in our DFT code, 4 runs (108 to 120 atoms): 100 to 501 s each on 8 vCPUs (AMD EPYC, Intel Xeon).", "r²SCAN single point, with a search for lower electronic states, in our DFT code, 4 runs (120 atoms): 653 to 4,412 s each on 16 vCPUs (AMD EPYC, Intel Xeon).", "r²SCAN relaxation in our DFT code, in which at least one calculation stopped for want of memory, 4 runs: 297 to 819 s each on 8 vCPUs (AMD EPYC, AMD EPYC 9755, Intel Xeon).", "r²SCAN relaxation in our DFT code (120 atoms): 19 s on one H100.", "r²SCAN relaxation in our DFT code, 3 runs (120 atoms): 424 to 876 s each on 16 vCPUs (AMD EPYC, Intel Xeon).", "r²SCAN single point, with a search for lower electronic states, in our DFT code (120 atoms): 87 s on one H100.", "PBEsol single point, with a search for lower electronic states, in our DFT code, 2 runs (120 atoms): 41 to 47 s each on one H100.", "RPBE single point, with a search for lower electronic states, in our DFT code, 2 runs (120 atoms): 49 s each on one H100."]}